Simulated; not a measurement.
{"formula": "TiRh4In3", "space_group": "I4/mmm", "property": "surface energy and work function", "of": {"face": "(0 0 1)", "termination": "half a plane of In, with 2 Rh at 1.80 Å beneath it as cut"}, "method": {"name": "r²SCAN on a slab", "program": "dft", "known_error": "In our r²SCAN tests, work functions were 0.2 eV too low on average and up to 0.7 (37 faces of 16 crystals), and five elements' mean surface energies within 21% of measurement; compounds' are untested."}, "notes": ["The surface stress is rough: in our test on one face of a metal, it went from 0.8 to 1.9 N/m with the mesh and the thickness.", "The cut leaves half of one plane on each side, and a face that ends in a whole plane can have very different values.", "The cut breaks 43.1 Rh–In (2.81 Å) and 21.5 In–In (3.05 Å) bonds per nm², for the two new faces together.", "The slab is bare and stoichiometric. A learned potential (PET-OMat) chose its cut and starting positions, from which r²SCAN relaxed it. A reconstruction may have been missed, and no other thickness was tried."], "structure": {"cell": {"a": 4.309, "c": 13.783}, "sites": [["Ti", "2a", 0, 0, 0], ["Rh", "8g", 0, 0.5, 0.1195], ["In", "2b", 0, 0, 0.5], ["In", "4e", 0, 0, 0.2498]], "relaxed_in": "r²SCAN", "starting_structure": "a calculated one from the Alexandria database", "slab": {"atoms": 16, "thickness_A": 13.8, "surface_cell": {"a": 4.31, "b": 4.31, "gamma": 90.0}}}, "values": {"surface_energy_J_per_m2": 1.47, "work_function_eV": 3.84, "tensile_surface_stress_averaged_over_directions_N_per_m": 0.4, "outer_atoms_move_out_from_slab_middle_A": {"In": -0.29}}, "ground_state": {"method": "r²SCAN", "program": "dft", "energy_above_hull_meV_per_atom": 1, "magnetic_order": "none"}, "run_times": {"this_property": ["The learned potential PET-OMat, first guess at the structure, which DFT may not use (8 atoms): 11 s on 4 vCPUs (AMD EPYC).", "The learned potential PET-OMat, screening and relaxations of candidate slabs, 3 runs (at most 112 atoms): from 29 s (1 face) to 2.6 min (14 faces) on 16 vCPUs, summing to 3.7 min.", "r²SCAN relaxation in a fixed cell, 5 runs (cell with vacuum): from 31 s (16 atoms, 81 k-points, 5 steps) to 2.2 min (48 atoms, 25 k-points, 6 steps) on 16 vCPUs, summing to 6.8 min.", "r²SCAN single point, 7 runs: from 37 s (16 atoms, 832 k-points) to 2.7 min (40 atoms, 81 k-points, cell with vacuum) on 16 vCPUs, summing to 10 min.", "r²SCAN single point, 3 runs: from 36 s (16 atoms, 169 k-points, cell with vacuum) to 1.7 min (8 atoms, 1,664 k-points) on 4 vCPUs (Intel Xeon), summing to 3.2 min.", "Together these used 5.8 vCPU-hours.", "These runs were for 5 cuts of its faces together."]}}